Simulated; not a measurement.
{"formula": "LaCo2Ga3", "space_group": "Cmcm", "property": "plasma frequency and Fermi velocity", "method": {"name": "r²SCAN", "program": "The DFT code and BoltzTraP2 26.3.1", "known_error": "In our tests on 28 metals, its plasma frequencies missed the measured ones by 13% in the median and were mostly too high, most of all in the magnets Fe and FeSn, at 1.7 and 2.6 times the measured."}, "notes": ["BoltzTraP2 interpolated the bands from 1610 irreducible k-points. The sums over the Fermi surface are at 300 K, without spin–orbit coupling. The plasma frequency is Drude's, unscreened. All electrons are taken to have one mean free path λ, which isn't calculated. Correlations that make electrons heavier are left out.", "These are the figures of the magnetic order that is given, and can change much with that order.", "The remaining notes are on the crystal's structure and ground state.", "r²SCAN puts the magnetic metals Cr, Fe and Co too low in energy beside many of their compounds, so one that has been made can seem unstable, most of all where that element is among its competing phases.", "r²SCAN can give a metal moments that are too large, or that the real one lacks, and can choose the wrong order."], "values": {"plasma_frequency_eV": 1.63, "rms_fermi_velocity_1e5_m_per_s": 2.38, "resistivity_times_mean_free_path_1e-16_ohm_m2": 47.9, "lowest_plasma_frequency_eV": 1.55, "highest_plasma_frequency_eV": 1.73, "resistivity_times_mean_free_path_along_best_axis_1e-16_ohm_m2": 42.8, "resistivity_times_mean_free_path_along_worst_axis_1e-16_ohm_m2": 54.6}, "structure": {"cell": {"a": 10.05, "b": 8.029, "c": 5.006}, "sites": [["La", "4c", 0, 0.1608, 0.25], ["Co", "8e", 0.2906, 0, 0], ["Ga", "4c", 0, 0.5617, 0.25], ["Ga", "8g", 0.1919, 0.7753, 0.25]], "relaxed_in": "r²SCAN", "starting_structure": "a calculated one from the Alexandria database"}, "ground_state": {"method": "r²SCAN", "program": "dft", "energy_above_hull_meV_per_atom": 32, "magnetic_order": "antiferromagnetic"}, "notes_on_the_results": {"notes": ["The plasma frequency is 1.73 eV along c, 1.60 along b and 1.55 along a, with a root mean square of 1.63. On their own k-mesh, these sums have 0.30 states per eV and atom at the Fermi level.", "The resistivity times λ is 42.8 × 10⁻¹⁶ Ω m² along c, 47.8 along b and 54.6 along a, with a harmonic mean of 47.9."]}, "run_times": {"this_property": ["r²SCAN single point with band energies, 14 runs (24 atoms, 240 k-points, spin-polarised): from 51 s (bands at 45 k-points) to 3.9 min (bands at 320 k-points) on 16 vCPUs (AMD EPYC), summing to 33 min.", "BoltzTraP2, band interpolation and Boltzmann transport, 5 runs (24 atoms, 20 bands): from 4 s (45 irreducible k-points) to 21 s (1,610 irreducible k-points) on 4 vCPUs (AMD EPYC), summing to 39 s.", "Together these used 8.9 vCPU-hours."]}}